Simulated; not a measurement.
{"formula": "Cu3(PO4)2·H2O", "space_group": "C2/c", "property": "band gap", "method": {"name": "HSE06, without phonons or spin–orbit coupling", "program": "dft", "known_error": "In our tests on nine magnetic oxides of copper, HSE06's gap was always wider than the measured one, by 1.4 eV on average."}, "notes": ["Whether the gap is direct is judged in the zone of the magnetic cell, which is twice as large as the crystal's primitive cell and folds its bands.", "Excitations within a partly filled d shell can absorb light far below this gap.", "The remaining notes are on the crystal's structure and ground state.", "r²SCAN can choose the wrong magnetic order, or give one to a crystal that really has none."], "values": {"band_gap_eV": 3.72, "gap_type": "direct", "least_direct_gap_eV": 3.72, "sizes_of_the_largest_moments_within_atomic_spheres_μB": {"Cu": 0.8}}, "structure": {"cell": {"a": 17.834, "b": 6.181, "c": 12.169, "beta": 104.38}, "sites": [["Cu", "8f", 0.0895, 0.1887, 0.3611], ["Cu", "8f", 0.1137, 0.4082, 0.6826], ["Cu", "8f", 0.238, 0.0929, 0.9008], ["H", "8f", 0.0299, -0.0043, 0.136], ["H", "8f", 0.0466, 0.2357, 0.0951], ["P", "8f", 0.068, 0.3197, 0.9031], ["P", "8f", 0.2471, 0.1054, 0.6437], ["O", "8f", 0.0185, 0.2609, 0.6256], ["O", "8f", 0.0213, 0.1534, 0.1468], ["O", "8f", 0.0829, 0.4929, 0.324], ["O", "8f", 0.0968, 0.3834, 0.0267], ["O", "8f", 0.1109, 0.1188, 0.8723], ["O", "8f", 0.1632, 0.167, 0.6231], ["O", "8f", 0.2039, 0.2062, 0.3892], ["O", "8f", 0.215, 0.4471, 0.2293], ["O", "8f", 0.2446, 0.4036, 0.9273]], "relaxed_in": "r²SCAN", "starting_structure": "a measured one from the Crystallography Open Database"}, "ground_state": {"method": "r²SCAN", "program": "dft", "energy_above_hull_meV_per_atom": 1, "band_gap_eV": 1.18, "magnetic_order": "antiferromagnetic"}, "run_times": {"this_property": ["HSE06 single point with band energies (128 atoms, 4 k-points, bands at 1 k-point, spin-polarised): 93 s on 32 vCPUs (Intel Xeon)."]}}